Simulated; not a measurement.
{"formula": "Ca6MnN5", "space_group": "P6_3/mcm", "property": "effective masses", "method": {"name": "r²SCAN without spin–orbit coupling or phonons, as the bare bands' conductivity masses, averaged over each edge's carriers at 300 K", "program": "The DFT code and BoltzTraP2 26.3.1", "known_error": "We have no test on magnets or on bands as narrow as its electrons' and holes', whose masses depend strongly on the functional, and whose real carriers often hop as small polarons."}, "notes": ["A carrier's mass is the harmonic mean over directions.", "The distance to the next band is the least at one k-point, among the states within 0.1 eV of the edge.", "The masses are averaged over magnetic domains.", "The moments are held in their order, which a real crystal may have lost at 300 K. Another order, even of nearly the same energy, can halve or double a heavy mass.", "The remaining notes are on the crystal's structure and ground state.", "r²SCAN can choose the wrong magnetic order, or give one to a crystal that really has none."], "caution": "Some of these results are doubtful; see the notes after them.", "structure": {"cell": {"a": 6.193, "c": 12.26}, "sites": [["Ca", "12k", 0.396, 0, 0.1189], ["Mn", "2a", 0, 0, 0.25], ["N", "4d", "1/3", "2/3", 0], ["N", "6g", 0.7142, 0, 0.25]], "relaxed_in": "r²SCAN", "starting_structure": "a calculated one from the Materials Project"}, "values": {"electron_mass_mₑ": 3.3, "electron_masses_by_direction_mₑ": {"in the ab plane": 2.5, "along c": 9.6}, "electron_density_of_states_mass_mₑ": 4.6, "effective_density_of_conduction_states_at_300_K_per_cm3": 2.5e+20, "distance_to_the_next_conduction_band_of_its_spin_eV": 0.0, "hole_mass_mₑ": 30, "hole_masses_by_direction_mₑ": {"in the ab plane": 44, "along c": 18}, "hole_density_of_states_mass_mₑ": 13, "effective_density_of_valence_states_at_300_K_per_cm3": 1.2e+21, "distance_to_the_next_valence_band_of_its_spin_eV": 0.0}, "ground_state": {"method": "r²SCAN", "program": "dft", "energy_above_hull_meV_per_atom": 0, "magnetic_order": "antiferromagnetic"}, "notes_on_the_results": {"notes": ["The gap of these bands, 1.32 eV, is well under HSE06's, 2.38, but HSE06 can overstate the gaps of such compounds, so either may be the nearer.", "The magnetic cell is twice as large as the crystal's primitive cell. That folds the bands, so the next band can be the same one, brought from another wavevector.", "The remaining notes are on the crystal's structure and ground state.", "Without a U, the gap in r²SCAN of a compound with moments on an open d shell can be several times too narrow."]}, "run_times": {"this_property": ["r²SCAN single point with band energies, 7 runs (48 atoms, 54 k-points, spin-polarised): from 47 s (bands at 20 k-points) to 3.2 min (bands at 160 k-points) on 16 vCPUs (AMD EPYC), summing to 17 min.", "BoltzTraP2, band interpolation and Boltzmann transport (48 atoms, 24 bands, 281 irreducible k-points): 5 s on 4 vCPUs (AMD EPYC).", "Together these used 4.4 vCPU-hours."]}}